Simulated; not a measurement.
{"series": "Loss of I from M(MeCp)I3 as a radical, in the gas", "what_changes": "the central atom, M", "about": "These values are gathered from the members' own records, and the series may have further members that aren't given here. A pair of members is compared in the methods that have both. The methods disagree on it if two put it in opposite orders, each by more than any stated margin, and it's otherwise too close to tell if one is within that margin. Signs are counted likewise. A percentage is null where the mean size is within the margin. Agreement between methods doesn't show that they're right.", "quantities": [{"quantity": "the reaction's enthalpy at 298 K, in kJ/mol", "methods_and_checks": ["Single points, in Gaussian bases, on PBE0-D3(BJ) structures, with shared vibrational and spin–orbit terms. CCSD(T) is in a triple-zeta basis, with MP2's correction to quadruple zeta. A member may never have been made. The check that follows covers only the members that are marked as within it. On 30 measured transition metals' bond enthalpies (nearly all to F, Cl or methyl, and none of them to Zr or Hf), ωB97M-V is off by a mean of 18 kJ/mol (4.8%), and passes the marks that were set beforehand."], "members": [{"member": "Ti(MeCp)I3", "note": "It's within the check. ωB97M-V's reaction energy is 54 kJ/mol below CCSD(T)'s 265 (both electronic), so the main value is unsure.", "ωB97M-V": 177.9, "PBE0-D3(BJ)": 212.1, "r²SCAN-D4": 232.2, "ωB97M(2)": 241.5, "CCSD(T)": 232.1}, {"member": "Zr(MeCp)I3", "ωB97M-V": 296.2, "PBE0-D3(BJ)": 313.0, "r²SCAN-D4": 310.4, "ωB97M(2)": 319.1, "CCSD(T)": 318.4}, {"member": "Hf(MeCp)I3", "ωB97M-V": 325.7, "PBE0-D3(BJ)": 337.9, "r²SCAN-D4": 331.0, "ωB97M(2)": 346.2, "CCSD(T)": 344.3}], "agreement": {"margin": 4.0, "all methods": {"on_each_member's_sign": {"agree": 3, "disagree": 0}, "on_each_pair's_order": {"agree": 3, "disagree": 0}}, "PBE0-D3(BJ) against ωB97M-V": {"on_each_member's_sign": {"agree": 3, "disagree": 0}, "on_each_pair's_order": {"agree": 3, "disagree": 0}, "mean_difference": 21.1, "mean_absolute_difference_as_percent_of_the_mean_size": 7.9, "mean_absolute_difference_in_changes_between_members_as_percent_of_their_mean_size": 14.9}, "r²SCAN-D4 against ωB97M-V": {"on_each_member's_sign": {"agree": 3, "disagree": 0}, "on_each_pair's_order": {"agree": 3, "disagree": 0}, "mean_difference": 24.6, "mean_absolute_difference_as_percent_of_the_mean_size": 9.2, "mean_absolute_difference_in_changes_between_members_as_percent_of_their_mean_size": 33.2}, "ωB97M(2) against ωB97M-V": {"on_each_member's_sign": {"agree": 3, "disagree": 0}, "on_each_pair's_order": {"agree": 3, "disagree": 0}, "mean_difference": 35.7, "mean_absolute_difference_as_percent_of_the_mean_size": 13.4, "mean_absolute_difference_in_changes_between_members_as_percent_of_their_mean_size": 29.2}, "CCSD(T) against ωB97M-V": {"on_each_member's_sign": {"agree": 3, "disagree": 0}, "on_each_pair's_order": {"agree": 3, "disagree": 0}, "mean_difference": 31.7, "mean_absolute_difference_as_percent_of_the_mean_size": 11.9, "mean_absolute_difference_in_changes_between_members_as_percent_of_their_mean_size": 24.1}}}, {"quantity": "the length of the bond that breaks, in Å", "methods_and_checks": ["Relaxed in PBE0-D3(BJ), in the DFT code. On 33 measured gas-phase bond lengths, PBE0-D3(BJ) is off by a mean of 0.009 Å (0.5%), and passes the marks that were set beforehand."], "members": [{"member": "Ti(MeCp)I3", "PBE0-D3(BJ)": 2.597}, {"member": "Zr(MeCp)I3", "PBE0-D3(BJ)": 2.731}, {"member": "Hf(MeCp)I3", "PBE0-D3(BJ)": 2.713}]}]}